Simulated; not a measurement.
{"formula": "RbYbI3", "space_group": "Pnma", "property": "Bader charges", "method": {"name": "r²SCAN+rVV10, with Bader's analysis of the density", "program": "our DFT code", "known_error": "In our tests on over 100 crystals, our DFT code's and VASP's mean charges of an element differed by 0.01 e in the median, and by about 0.3 e at most, in perchlorates, where our DFT code's match a calculation with all the electrons."}, "notes": ["A Bader charge is not an oxidation state: in a salt it's usually smaller, and in an alloy it also counts how the atoms share the space.", "Our own script averages the atoms' charges, and gives any maximum of the density on a bond between two like atoms of a non-metal or metalloid to those atoms.", "The values leave out spin–orbit coupling.", "The remaining notes are on the crystal's structure and ground state.", "r²SCAN binds trivalent Yb too weakly, by about 0.6 eV for each Yb atom beyond its usual error, and divalent YbCl₂ by 0.4, in our tests against measurement.", "r²SCAN puts ytterbium's filled 4f states too high, so the real gap may be much wider than r²SCAN's.", "The ground state's band edges weren't searched for again with spin–orbit coupling, so its gap with that may be too wide. The ground state's two gaps alone don't show whether spin–orbit coupling has inverted the bands.", "With spin–orbit coupling a gap in r²SCAN+rVV10 is usually too narrow, unless the bands are inverted, so it needn't be nearer the real one than the gap without."], "values": {"mean_charges_e": {"Rb": 0.83, "Yb": 1.48, "I": -0.77}, "mean_basin_volumes_Å3": {"Rb": 29.7, "Yb": 18.0, "I": 51.2}}, "structure": {"cell": {"a": 10.351, "b": 4.579, "c": 16.996}, "sites": [["Rb", "4c", 0.0688, 0.25, 0.1756], ["Yb", "4c", 0.3359, 0.25, 0.9441], ["I", "4c", 0.2075, 0.25, 0.7837], ["I", "4c", 0.3369, 0.25, 0.5095], ["I", "4c", 0.4748, 0.25, 0.1078]], "relaxed_in": "r²SCAN+rVV10", "starting_structure": "a calculated one from the Materials Project"}, "ground_state": {"method": "r²SCAN+rVV10", "program": "our DFT code", "energy_above_hull_meV_per_atom": 0, "magnetic_order": "none"}, "run_times": {"this_property": ["Our DFT code, r²SCAN+rVV10 single point with Bader charges (20 atoms, 48 k-points): 34 s on 16 vCPUs (AMD EPYC)."]}}